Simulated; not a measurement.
{"series": "dissociative adsorption, as the crystal changes (reaction: In(CH₃)₃(g) → In(CH₃)₂* + CH₃*; face: (000-1)-2×2 with metal adatoms; cover of the other sites: none; site: an adatom and the nearest rest atom)", "what_changes": "the crystal", "about": "These values are gathered from the members' own records, and the series may have further members that aren't given here. A pair of members is compared in the methods that have both. The methods disagree on it if two put it in opposite orders, each by more than any stated margin, and it's otherwise too close to tell if one is within that margin. Signs are counted likewise. A percentage is null where the mean size is within the margin. Agreement between methods doesn't show that they're right.", "quantities": [{"quantity": "the largest rise on the whole way from the reactants to the products, any desorption included, in eV", "methods_and_checks": ["Plane-wave PAW DFT on slabs in the DFT code, with no zero-point terms. A learned potential proposed the structures, r²SCAN+rVV10 converged them, and any other method is a single point on those. This sort of step missed our check against measurements. Against 3 measured activation energies of hydrides' and HCl's sticking on Si(001) and Ge(001), with zero-point terms added and the lowest of our mechanisms for each, r²SCAN+rVV10 was off by 0.33 eV on average (98% of their mean size), and too low in each. On the same structures the error was 0.26 eV (77%) in HSE06-D3(BJ), 0.21 eV (62%) in rev-vdW-DF2, 0.19 eV (57%) in RPBE. An apparent activation energy of sticking is only a rough measure of the saddle's energy from the gas. RPBE has no dispersion term, so can put a state that dispersion binds, as it does a large adsorbed molecule, far too high. The methods' agreement is therefore also counted without it."], "members": [{"member": "AlN, at an adatom and the nearest rest atom (bare Al and bare N)", "note": "No saddle was found. Its own record lists a doubt. Its reaction energy is for the product in which In(CH₃)₂ goes to the Al adatom and CH₃ to the N rest atom, and its other values are for a path on which In(CH₃)₂ goes to the N rest atom and CH₃ to the Al adatom.", "r²SCAN+rVV10": 0.0}, {"member": "GaN, at an adatom and the nearest rest atom (bare Ga and bare N)", "note": "No saddle was found.", "r²SCAN+rVV10": 0.0}, {"member": "InN, at an adatom and the nearest rest atom (bare In and bare N)", "note": "No saddle was found.", "r²SCAN+rVV10": 0.0}]}, {"quantity": "the reaction energy, in eV", "methods_and_checks": ["Plane-wave PAW DFT on slabs in the DFT code, with no zero-point terms. A learned potential proposed the structures, r²SCAN+rVV10 converged them, and any other method is a single point on those. This sort of step missed our check against measurements. Against 3 measured activation energies of hydrides' and HCl's sticking on Si(001) and Ge(001), with zero-point terms added and the lowest of our mechanisms for each, r²SCAN+rVV10 was off by 0.33 eV on average (98% of their mean size), and too low in each. On the same structures the error was 0.26 eV (77%) in HSE06-D3(BJ), 0.21 eV (62%) in rev-vdW-DF2, 0.19 eV (57%) in RPBE. An apparent activation energy of sticking is only a rough measure of the saddle's energy from the gas. RPBE has no dispersion term, so can put a state that dispersion binds, as it does a large adsorbed molecule, far too high. The methods' agreement is therefore also counted without it."], "members": [{"member": "AlN, at an adatom and the nearest rest atom (bare Al and bare N)", "note": "Its own record says why its value may be off, so it's left out here."}, {"member": "GaN, at an adatom and the nearest rest atom (bare Ga and bare N)", "r²SCAN+rVV10": -3.67, "HSE06-D3(BJ)": -3.96, "rev-vdW-DF2": -3.23, "RPBE": -2.23, "ωB97M-V": -3.99}, {"member": "InN, at an adatom and the nearest rest atom (bare In and bare N)", "r²SCAN+rVV10": -3.35, "HSE06-D3(BJ)": -3.69, "rev-vdW-DF2": -2.88, "RPBE": -1.97}], "agreement": {"margin": 0.03, "all methods but RPBE": {"on_each_member's_sign": {"agree": 2, "disagree": 0}, "on_each_pair's_order": {"agree": 1, "disagree": 0}}, "all methods": {"on_each_member's_sign": {"agree": 2, "disagree": 0}, "on_each_pair's_order": {"agree": 1, "disagree": 0}}, "HSE06-D3(BJ) against r²SCAN+rVV10": {"on_each_member's_sign": {"agree": 2, "disagree": 0}, "on_each_pair's_order": {"agree": 1, "disagree": 0}, "mean_difference": -0.315, "mean_absolute_difference_as_percent_of_the_mean_size": 9.0, "mean_absolute_difference_in_changes_between_members_as_percent_of_their_mean_size": 15.6}, "rev-vdW-DF2 against r²SCAN+rVV10": {"on_each_member's_sign": {"agree": 2, "disagree": 0}, "on_each_pair's_order": {"agree": 1, "disagree": 0}, "mean_difference": 0.455, "mean_absolute_difference_as_percent_of_the_mean_size": 13.0, "mean_absolute_difference_in_changes_between_members_as_percent_of_their_mean_size": 9.4}, "RPBE against r²SCAN+rVV10": {"on_each_member's_sign": {"agree": 2, "disagree": 0}, "on_each_pair's_order": {"agree": 1, "disagree": 0}, "mean_difference": 1.41, "mean_absolute_difference_as_percent_of_the_mean_size": 40.2, "mean_absolute_difference_in_changes_between_members_as_percent_of_their_mean_size": 18.7}}}, {"quantity": "the adsorption energy, in eV", "methods_and_checks": ["Plane-wave PAW DFT on slabs in the DFT code, with no zero-point terms. A learned potential proposed the structures, r²SCAN+rVV10 converged them, and any other method is a single point on those. This sort of step missed our check against measurements. Against 3 measured activation energies of hydrides' and HCl's sticking on Si(001) and Ge(001), with zero-point terms added and the lowest of our mechanisms for each, r²SCAN+rVV10 was off by 0.33 eV on average (98% of their mean size), and too low in each. On the same structures the error was 0.26 eV (77%) in HSE06-D3(BJ), 0.21 eV (62%) in rev-vdW-DF2, 0.19 eV (57%) in RPBE. An apparent activation energy of sticking is only a rough measure of the saddle's energy from the gas. RPBE has no dispersion term, so can put a state that dispersion binds, as it does a large adsorbed molecule, far too high. The methods' agreement is therefore also counted without it."], "members": [{"member": "GaN, at an adatom and the nearest rest atom (bare Ga and bare N)", "r²SCAN+rVV10": -2.52, "HSE06-D3(BJ)": -2.8, "rev-vdW-DF2": -1.94, "RPBE": -0.73, "ωB97M-V": -2.75}, {"member": "InN, at an adatom and the nearest rest atom (bare In and bare N)", "r²SCAN+rVV10": -2.56, "HSE06-D3(BJ)": -2.8, "rev-vdW-DF2": -1.91, "RPBE": -0.68}], "agreement": {"margin": 0.03, "all methods but RPBE": {"on_each_member's_sign": {"agree": 2, "disagree": 0}, "on_each_pair's_order": {"agree": 0, "disagree": 0, "too_close_to_tell": 1}}, "all methods": {"on_each_member's_sign": {"agree": 2, "disagree": 0}, "on_each_pair's_order": {"agree": 0, "disagree": 1}}, "HSE06-D3(BJ) against r²SCAN+rVV10": {"on_each_member's_sign": {"agree": 2, "disagree": 0}, "on_each_pair's_order": {"agree": 0, "disagree": 0, "too_close_to_tell": 1}, "mean_difference": -0.26, "mean_absolute_difference_as_percent_of_the_mean_size": 10.2, "mean_absolute_difference_in_changes_between_members_as_percent_of_their_mean_size": 100.0}, "rev-vdW-DF2 against r²SCAN+rVV10": {"on_each_member's_sign": {"agree": 2, "disagree": 0}, "on_each_pair's_order": {"agree": 0, "disagree": 0, "too_close_to_tell": 1}, "mean_difference": 0.615, "mean_absolute_difference_as_percent_of_the_mean_size": 24.2, "mean_absolute_difference_in_changes_between_members_as_percent_of_their_mean_size": 175.0}, "RPBE against r²SCAN+rVV10": {"on_each_member's_sign": {"agree": 2, "disagree": 0}, "on_each_pair's_order": {"agree": 0, "disagree": 1}, "mean_difference": 1.83, "mean_absolute_difference_as_percent_of_the_mean_size": 72.2, "mean_absolute_difference_in_changes_between_members_as_percent_of_their_mean_size": 225.0}}}]}